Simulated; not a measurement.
{"formula": "Mg4In5Sn2", "space_group": "P2/m", "property": "Mössbauer parameters", "of": {"nucleus": "119Sn"}, "method": {"name": "r²SCAN", "program": "dft", "known_error": "In our tests its isomer shifts missed 27 measured ones by 0.12 mm/s on average, and its splittings were typically a quarter off, and too large for tin(II)."}, "notes": ["The parameters are for atoms at rest. Velocities are for the γ ray of 23.87 keV. The splitting has the sign of eQVzz, for the excited level's tabulated quadrupole moment Q of −132 mb (Stone, IAEA, INDC(NDS)-0833, 2021).", "The isomer shift is against CaSnO₃ or SnO₂, from the density at the nucleus by a straight line that is fitted to the measured shifts of 27 sites. How well it ranks similar crystals hasn't been tested.", "Spin–orbit coupling is left out, which can move the gradients at and beside In and Sn. In our tests it moved some heavy elements' by next to nothing, and Bi's in Bi₂Se₃ by over half."], "values": {"sites": {"Sn": {"isomer_shift_mm_per_s": 2.4, "quadrupole_splitting_mm_per_s": -0.71, "Vzz_1e21_V_per_m2": 8.31, "asymmetry": 0.38, "Vzz_axis": "along b (towards a neighbouring Sn)"}}}, "structure": {"cell": {"a": 7.908, "b": 3.199, "c": 10.519, "beta": 94.39}, "sites": [["Mg", "2m", 0.2634, 0, 0.8478], ["Mg", "2m", 0.3943, 0, 0.3555], ["In", "1b", 0, 0.5, 0], ["In", "2n", 0.0631, 0.5, 0.2999], ["In", "2n", 0.3806, 0.5, 0.1065], ["Sn", "2n", 0.2777, 0.5, 0.5876]], "relaxed_in": "r²SCAN", "starting_structure": "a calculated one from the Alexandria database"}, "ground_state": {"method": "r²SCAN", "program": "dft", "energy_above_hull_meV_per_atom": 55, "magnetic_order": "none"}, "notes_on_the_results": {"notes": ["At Sn, a coarser mesh of k-points changes the quadrupole splitting by 0.08 mm/s.", "By Löwdin's projections, Sn's valence shell holds 1.65 s and 3.17 p electrons, of which the p orbital along the axis of Vzz holds 0.93 electrons, and the two across it 1.12 each on average. These counts move charge from anions to cations, so they compare only between sites with like neighbours, and to about 0.03 electron. In our tests an imbalance of under 0.2 electron followed the gradient poorly. In a few test crystals an s electron was worth about +3.6 mm/s of shift, and a p electron −0.4."]}, "run_times": {"this_property": ["r²SCAN single point with electric field gradients, 2 runs (11 atoms): 11 s (320 k-points) and 23 s (672 k-points) on 16 vCPUs (AMD EPYC).", "r²SCAN single point (11 atoms, 320 k-points): 14 s on 16 vCPUs (AMD EPYC).", "Together these used 13 vCPU-minutes."]}}